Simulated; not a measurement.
{"formula": "CaRh5As2", "space_group": "Immm", "property": "Bader charges", "method": {"name": "r²SCAN, with Bader's analysis of the density", "program": "our DFT code", "known_error": "In our tests on over 100 crystals, our DFT code's and VASP's mean charges of an element differed by 0.01 e in the median, and by about 0.3 e at most, in perchlorates, where our DFT code's match a calculation with all the electrons."}, "notes": ["A Bader charge is not an oxidation state: in a salt it's usually smaller, and in an alloy it also counts how the atoms share the space.", "Our own script averages the atoms' charges, and gives any maximum of the density on a bond between two like atoms of a non-metal or metalloid to those atoms.", "Electrons between the atoms, as in an electride, count as an atom's unless the density has a maximum there."], "structure": {"cell": {"a": 3.906, "b": 6.986, "c": 9.576}, "sites": [["Ca", "2a", 0, 0, 0], ["Rh", "2d", 0.5, 0, 0.5], ["Rh", "8l", 0, 0.195, 0.3528], ["As", "4j", 0.5, 0, 0.253]], "relaxed_in": "r²SCAN", "starting_structure": "a calculated one from the Alexandria database"}, "values": {"mean_charges_e": {"Ca": 1.44, "Rh": -0.28, "As": -0.01}, "mean_basin_volumes_Å3": {"Ca": 13.2, "Rh": 17.4, "As": 15.3}}, "ground_state": {"method": "r²SCAN", "program": "our DFT code", "energy_above_hull_meV_per_atom": 65, "magnetic_order": "none"}, "run_times": {"this_property": ["Our DFT code, r²SCAN single point with Bader charges (8 atoms, 720 k-points): 42 s on 4 vCPUs (AMD EPYC)."]}}